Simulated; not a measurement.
{"formula": "Rb3MnBr7", "space_group": "P4/mbm", "property": "electric field gradients and quadrupole couplings", "method": {"name": "r²SCAN+U+rVV10 (U = 1.7 eV on Mn)", "program": "dft", "known_error": "In our tests on 74 crystals, none a known magnet or with a U, 83 quadrupole couplings lay typically 10% from the measured ones, but small ones can be far off, and in four salts with nearly degenerate d orbitals Fe's Mössbauer splittings were mostly 1.6 to 3 times too large."}, "notes": ["The gradients are for atoms at rest. Vzz is the tensor's principal value of largest size. A coupling is the size of eQVzz/h, for the isotope's tabulated quadrupole moment Q (Stone, IAEA, INDC(NDS)-0833, 2021). A site's number counts its element's sites in the structure's order.", "The gradients are those of the magnetic state, whose order, uneven filling of the orbitals or slight distortion can give a site a gradient or an asymmetry that the structure's symmetry forbids. Where it makes a site's atoms differ, the largest is given. An NQR line leaves out the hyperfine field of that order, which would split it.", "The remaining notes are on the crystal's structure and ground state.", "In our tests on five chlorides and bromides, the gap in r²SCAN with a U was up to 1.5 eV too narrow.", "r²SCAN+U+rVV10 can choose the wrong magnetic order, or give one to a crystal that really has none."], "caution": "The crystal's structure or ground state is in some doubt; see the notes after the results.", "values": {"sites": {"Rb1": {"Vzz_1e21_V_per_m2": -2.69, "asymmetry": 0.0, "isotope": "87Rb", "quadrupole_coupling_size_MHz": 8.68, "highest_NQR_line_MHz": 4.34}, "Rb2": {"Vzz_1e21_V_per_m2": -0.48, "asymmetry": 0.73, "isotope": "87Rb", "quadrupole_coupling_size_MHz": 1.56, "highest_NQR_line_MHz": 0.85}, "Mn": {"Vzz_1e21_V_per_m2": -1.52, "asymmetry": 0.24, "isotope": "55Mn", "quadrupole_coupling_size_MHz": 12.2, "highest_NQR_line_MHz": 3.6}, "Br1": {"Vzz_1e21_V_per_m2": -0.25, "asymmetry": 0.0, "Vzz_axis": "along c (towards a neighbouring Rb)", "isotope": "79Br", "quadrupole_coupling_size_MHz": 1.89, "highest_NQR_line_MHz": 0.945}, "Br2": {"Vzz_1e21_V_per_m2": 39.2, "asymmetry": 0.02, "Vzz_axis": "at right angles to c (towards a neighbouring Mn)", "isotope": "79Br", "quadrupole_coupling_size_MHz": 293, "highest_NQR_line_MHz": 146}, "Br3": {"Vzz_1e21_V_per_m2": 40.3, "asymmetry": 0.04, "Vzz_axis": "towards a neighbouring Mn", "isotope": "79Br", "quadrupole_coupling_size_MHz": 301, "highest_NQR_line_MHz": 151}}}, "structure": {"cell": {"a": 10.108, "c": 7.186}, "sites": [["Rb", "2a", 0, 0, 0], ["Rb", "4h", 0.1735, 0.6735, 0.5], ["Mn", "2d", 0, 0.5, 0], ["Br", "2b", 0, 0, 0.5], ["Br", "4g", 0.1725, 0.6725, 0], ["Br", "8k", 0.3795, 0.8795, 0.2465]], "relaxed_in": "r²SCAN+U+rVV10 (U = 1.7 eV on Mn)", "starting_structure": "a calculated one from the Alexandria database"}, "ground_state": {"method": "r²SCAN+U+rVV10", "program": "dft", "energy_above_hull_meV_per_atom": 76, "magnetic_order": "ferromagnetic"}, "notes_on_the_results": {"notes": ["By Löwdin's projections, Br1's p orbital along the axis of Vzz holds 1.93 electrons, and the two across it 1.92 each on average; Br2's p orbital along the axis of Vzz holds 1.59 electrons, and the two across it 1.94 each on average; Br3's p orbital along the axis of Vzz holds 1.60 electrons, and the two across it 1.94 each on average. These counts move charge from anions to cations, so they compare only between sites with like neighbours, and to about 0.03 electron. In our tests such counts followed large changes of a gradient, but not always those of about 10%.", "The remaining notes are on the crystal's structure and ground state.", "The electrons with a U may settle in several states, and this is the lowest that a search found in this cell."]}, "run_times": {"this_property": ["r²SCAN+U+rVV10 single point with electric field gradients (22 atoms, 72 k-points, spin-polarised): 58 s on 16 vCPUs (Intel Xeon).", "r²SCAN+U+rVV10 single point (22 atoms, 72 k-points, spin-polarised): 71 s on 16 vCPUs (Intel Xeon).", "Together these used 34 vCPU-minutes."]}}